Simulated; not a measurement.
{"formula": "InAl3As4", "space_group": "P-43m", "property": "point defect", "of": {"defect": "interstitial As"}, "method": {"name": "HSE06 supercell at one k-point, with the atoms relaxed from where r²SCAN left them after a search in PBEsol, and corrected for its size, with r²SCAN's changes of energy in a larger supercell of 96 atoms", "program": "VASP 6.6.1, with our DFT code for the band gap and the permittivities, and pydefect 0.10.1 for the correction", "known_error": "This sort of defect wasn't checked systematically, but donors' levels deeper than 0.1 eV were 0.3 eV from measured ones on average, and anion vacancies' 0.5 eV; those tests had no larger supercell and no relaxation in the hybrid."}, "notes": ["Each charge's spin was chosen in PBEsol, at a k-point that splits degenerate levels, so a higher one may be the true one. Only its likeliest places were calculated, so a lower one may have been missed. Only the nearest neighbours are listed, so longer bonds may be left out.", "The remaining notes are on the crystal's structure and ground state.", "The gap in r²SCAN is typically 20 to 30% too narrow, by our tests."], "structure": {"cell": {"a": 5.78}, "sites": [["In", "1a", 0, 0, 0], ["Al", "3c", 0, 0.5, 0.5], ["As", "4e", 0.2606, 0.2606, 0.2606]], "relaxed_in": "r²SCAN", "starting_structure": "an ordered model of a disordered alloy, made by putting other elements into a structure from the Materials Project or the Crystallography Open Database and relaxing it with the learned potential PET-OMat"}, "values": {"host_band_gap_eV": 2.18, "stable_charges": [1, -1], "further_charges_may_be_stable": true, "transition_levels": [{"charges": "+1/-1", "above_valence_band_eV": 1.31, "below_conduction_band_eV": 0.87}]}, "ground_state": {"method": "r²SCAN", "program": "our DFT code", "energy_above_hull_meV_per_atom": 11, "magnetic_order": "none"}, "notes_on_the_results": {"notes": ["Charges from +3 to −3 were calculated, in a supercell of 48 atoms whose images lie 10.0 Å apart. There, at one mean-value k-point, away from Γ, VASP relaxed 37 defect structures with PBEsol, and then, with r²SCAN, the best at each charge that the defect held. A relaxation stops, often at its first step in the second functional, once it is predicted to gain under 4 meV more in the first or 8 meV in the second, and that gain is counted. One that runs out of steps may have up to 50 meV left. The size correction (after Kumagai and Oba) uses a static permittivity of 11.2.", "VASP then relaxed the perfect cell and seven of the defect's structures in HSE06, on the same lattice. The perfect cell's atoms hardly moved. The valence-band top is the perfect cell's highest level, moved by r²SCAN's step from its k-point to the true top, and the gap of 2.2 eV is HSE06's by our DFT code.", "With r²SCAN, VASP also relaxed the states that are stable or nearly so in a larger supercell, of 96 atoms whose images lie 14.2 Å apart, and corrected them likewise. That changed their energies by +0.02 eV at +1, +0.01 eV at 0 and +0.02 eV at −1. HSE06 wasn't run in that cell, and its energies at those charges are given the same changes.", "As the Fermi level rises through the gap, the defect's charge goes from +1 to −1. (+1/−1) lies 1.31 eV above the valence-band top and 0.87 eV below the conduction-band bottom. It takes more than one electron at once, but there the charge 0 lies 0.07 eV higher, so near that a negative U isn't shown.", "Counting from the valence-band top, the study from r²SCAN's energies, in the same gap, has (+1/−1) at 1.23 eV.", "At a charge of −1, it has 2 Al at 2.33 to 2.53 Å, 1 As at 2.48 Å and 1 In at 2.71 Å, and one As atom has moved 1.3 Å away from it. At a charge of +1, it has 1 Al at 2.34 Å and 2 As at 2.42 Å, and one Al atom has moved 1.1 Å away from it.", "At a charge of +3 it can rearrange, but the best such structure that was found misses being stable by 0.38 eV where it comes nearest: it has 3 Al at 2.72 Å, 6 As at 2.79 to 2.92 Å and 1 In at 2.85 Å.", "The defect's own relaxation in HSE06 gained 0.01 eV at +3, 0.01 eV at +2, 0.01 eV at +1, 0.01 eV at 0, 0.01 eV at −1, 0.01 eV at −2 and 0.01 eV at −3.", "The following capture's numbers are only for information, and aren't settled, since one of its two states isn't counted as stable. At a charge of −1 the defect can capture a hole from the valence-band top, which frees 1.24 eV. The atoms then move, by 2.0 amu^½ Å in mass-weighted distance, and give 0.20 eV to phonons, so the emission peaks at 1.03 eV. Of that relaxation, 0.04 eV is the correction for the cell's size, mostly for the ions' polarisation beyond it. The motion and its forces are only those within the cell. By the forces that set off that motion, the phonons' mean energy is 32 meV, and so the Huang–Rhys factor is 6.4. That makes the band 0.19 eV wide at half its height in the cold, and 0.26 eV at 300 K. The two states' parabolas cross 1.3 eV up, which is the classical barrier to capture without light. Any error in HSE06's gap passes into these energies. This capture is at the level (0/−1), 1.24 eV above the valence-band top and 0.94 eV below the conduction-band bottom. That isn't among the levels above, since the state at a charge of 0 misses being stable by 0.07 eV where it comes nearest. In that state, with one unpaired electron and 67% of the atoms' spin on two As, it has 2 Al at 2.37 to 2.62 Å, 1 As at 2.38 Å and 1 In at 2.79 Å, and one As atom has moved 1.3 Å away from it."]}, "run_times": {"this_property": ["Our DFT code, r²SCAN single point (8 atoms, 54 k-points): 5 s on 4 vCPUs (AMD EPYC).", "Our DFT code, HSE06 single point (8 atoms, 54 k-points): 14 s on 16 vCPUs (AMD EPYC).", "Our DFT code, r²SCAN single point with band energies (8 atoms, 5×5×5 k-mesh, bands at 4 k-points): 5 s on 4 vCPUs (AMD EPYC).", "Our DFT code, r²SCAN DFPT Γ-point phonons, permittivity and Born charges with their ground state (8 atoms, 5×5×5 k-mesh, further k-points of its own for the field's response): 29 s on 16 vCPUs (AMD EPYC).", "pydefect, finite-size charge corrections, 50 runs: 2 to 3 s each on 4 vCPUs (AMD EPYC), summing to 1.9 min.", "Its runs, timed or not, include those on the perfect crystal, and the semilocal search for the defect's structures."]}}